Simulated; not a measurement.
{"formula": "Co4Ga3Al", "space_group": "P4/mmm", "property": "surface energy and work function", "of": {"face": "(1 0 0)", "terminations": ["Ga3Al, with 4 Co at 1.44 Å beneath it as cut", "4 Co, with Ga3Al at 1.44 Å beneath it as cut"]}, "method": {"name": "r²SCAN on a slab", "program": "dft", "known_error": "In our r²SCAN tests on four faces of Fe and Ni, work functions were 0.25 to 1.0 eV too low, and Fe's mean surface energy matched measurement; other magnets' are untested."}, "notes": ["The slab was started in the crystal's magnetic order, and no other was tried at the face.", "The surface stress is rough: in our test on one face of a metal, it went from 0.8 to 1.9 N/m with the mesh and the thickness.", "The moments are sizes, for each element's outermost atoms, however deep those lie. Each is within a sphere whose radius is about 0.4 of its atom's shortest bond, so a change in that bond at the face changes the value by that alone.", "The slab's two sides differ, so its energy and stress are their means, and any pair of numbers is in the order of the terminations.", "The slab is bare and stoichiometric. A learned potential (PET-OMat) chose its cut and starting positions, from which r²SCAN relaxed it, with its middle held. A reconstruction may have been missed, and no other thickness was tried.", "The remaining notes are on the crystal's structure and ground state.", "r²SCAN can give a metal moments that are too large, or that the real one lacks, and can choose the wrong order."], "structure": {"cell": {"a": 2.872, "c": 11.195}, "sites": [["Co", "2g", 0, 0, 0.1257], ["Co", "2g", 0, 0, 0.3747], ["Ga", "1c", 0.5, 0.5, 0], ["Ga", "2h", 0.5, 0.5, 0.2513], ["Al", "1d", 0.5, 0.5, 0.5]], "relaxed_in": "r²SCAN", "starting_structure": "a calculated one from the Alexandria database", "slab": {"atoms": 32, "thickness_A": 11.5, "surface_cell": {"a": 2.87, "b": 11.19, "gamma": 90.0}}}, "values": {"mean_surface_energy_J_per_m2": 2.36, "work_function_eV": [3.91, 4.4], "mean_tensile_surface_stress_averaged_over_directions_N_per_m": 2.6, "outer_atoms_move_out_from_slab_middle_A": [{"Ga": 0.02, "Al": -0.07}, {"Co": 0.1}], "moment_within_spheres_of_topmost_atoms_μB": [{"Co": 1.01}, {"Co": 1.72}], "their_moment_within_spheres_in_the_crystal_μB": [{"Co": 0.68}, {"Co": 0.68}]}, "ground_state": {"method": "r²SCAN", "program": "dft", "energy_above_hull_meV_per_atom": 0, "magnetic_order": "antiferromagnetic"}, "notes_on_the_results": {"notes": ["The cut breaks 37.3 Co–Ga (2.46 to 2.47 Å), 12.4 Co–Al (2.47 Å), 12.4 Co–Co (2.87 Å), 9.3 Ga–Ga (2.87 Å) and 3.1 Al–Al (2.87 Å) bonds per nm², for the two new faces together.", "Another cut of this face gives 2.33 J/m², as the mean of its two sides.", "Another cut of this face gives 2.45 J/m²."]}, "run_times": {"this_property": ["The learned potential PET-OMat, first guess at the structure, which DFT may not use (8 atoms): 8 s on 4 vCPUs (AMD EPYC).", "The learned potential PET-OMat, screening and relaxations of candidate slabs, 3 runs (at most 96 atoms): from 22 s (1 face) to 3.0 min (15 faces) on 16 vCPUs (AMD EPYC), summing to 3.9 min.", "r²SCAN relaxation in a fixed cell, 5 runs (spin-polarised, cell with vacuum): from 25 s (16 atoms, 81 k-points, 4 steps) to 3.3 min (48 atoms, 36 k-points, 5 steps) on 16 vCPUs (AMD EPYC), summing to 12 min.", "r²SCAN single point, 8 runs (spin-polarised): from 31 s (8 atoms, 2,185 k-points) to 3.6 min (48 atoms, 70 k-points, cell with vacuum) on 16 vCPUs (AMD EPYC), summing to 13 min.", "Together these used 7.8 vCPU-hours.", "These runs were for 5 cuts of its faces together."]}}